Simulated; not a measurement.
{"formula": "Dy5Ni2Sb", "space_group": "I4/mcm", "property": "electron–phonon coupling and superconductivity", "method": {"name": "Harmonic phonons and their coupling to the electrons by linear response in r²SCAN, without spin–orbit coupling, and then the isotropic Eliashberg equations, with an assumed μ* of 0.13, the conventional value (arXiv:cond-mat/9604124), which we take at the phonons' root mean square energy", "program": "our DFT code", "known_error": "In our tests on 39 superconductors it gave 0.3 to 5.5 times the measured transition temperature, and typically 1.3 times, on 20 its λ was typically 1.5 times the value inferred from experiment, and a few metals that hardly superconduct, or don't, got transitions of up to 12 K, but no crystal in those tests has 4f moments."}, "notes": ["The mesh of phonons stands for a supercell 13 Å wide. The electrons' smearing of 0.4 eV, with which the phonons were calculated, can hide a weak charge-density wave. For the sums over the Fermi surface, the phonons and their coupling were interpolated onto a much denser mesh.", "Spin fluctuations are left out, and if they are strong here they would lower the transition, or remove it. The 4f moments of Dy, which would break the pairs and could remove any transition, are left out.", "In our test, V and two compounds of Ni got three to five times their measured transitions, and other crystals that are rich in V, Cr or Ni may too.", "Our own script gets the gap at 0 K, which is Δ and not 2Δ, from the isotropic transition by Mitrović's fit, the coherence length from that gap, and the penetration depth from λ and the plasma energy, as means over directions for a crystal without defects.", "The remaining notes are on the crystal's structure and ground state.", "Dy is calculated as trivalent, with its 4f electrons held in the core, so their moment and levels are left out. Its PAW file is pslibrary's, regenerated with an added f projector that was set by agreement with VASP.", "The ground state's values with spin–orbit coupling are our DFT code's without it, plus the changes that VASP finds in r²SCAN, since our DFT code can't add it with our PAW files that hold 4f electrons in the core."], "values": {"electron_phonon_coupling_lambda": 0.72, "lambda_by_the_element_that_moves": {"Dy": 0.58, "Ni": 0.09, "Sb": 0.05}, "three_lowest_branches_share_of_lambda_percent": 35, "most_strongly_coupled_share_of_the_zone_that_gives_half_of_lambda_percent": 46, "superconducting_temperature_without_4f_moments_K": 1.8, "superconducting_temperature_at_other_mu_star_without_4f_moments_K": {"0.10": 2.5, "0.16": 1.3}, "superconducting_temperature_anisotropic_without_4f_moments_K": 2.0, "superconducting_temperature_by_mcmillans_formula_without_4f_moments_K": 2.1, "superconducting_temperature_by_allen_and_dynes_formula_without_4f_moments_K": 2.2, "superconducting_gap_without_4f_moments_meV": 0.28, "gap_spread_without_4f_moments_percent": 52, "london_penetration_depth_without_4f_moments_nm": 120, "coherence_length_without_4f_moments_nm": 99, "sommerfeld_coefficient_with_phonon_enhancement_mJ_per_K2_per_mol_of_formula_units": 25, "states_of_both_spins_at_fermi_level_per_eV_per_atom": 0.76, "plasma_energy_eV": 2.1, "root_mean_square_fermi_speed_1e6_m_per_s": 0.23, "coupling_weighted_logarithmic_mean_phonon_energy_meV": 6.2, "coupling_weighted_root_mean_square_phonon_energy_meV": 8.9, "lambda_times_mean_square_phonon_energy_meV2": 57, "phonon_energy_below_which_half_of_lambda_lies_meV": 6.2, "highest_phonon_energy_meV": 20}, "structure": {"cell": {"a": 7.632, "c": 13.153}, "sites": [["Dy", "4c", 0, 0, 0], ["Dy", "16l", 0.1564, 0.6564, 0.1361], ["Ni", "8h", 0.3695, 0.8695, 0], ["Sb", "4a", 0, 0, 0.25]], "relaxed_in": "r²SCAN", "starting_structure": "a calculated one from the Materials Project"}, "ground_state": {"method": "r²SCAN", "program": "our DFT code", "energy_above_hull_meV_per_atom": 11, "magnetic_order_without_4f_moments": "none"}, "notes_on_the_results": {"notes": ["The anisotropic transition temperature is from equations that let the gap vary over the Fermi surface, and follow the density of states away from the Fermi level. At a quarter of that temperature, the middle 90% of the states at the Fermi level have gaps of 0.21 to 0.36 meV, a spread of 52% of their mean.", "With an eighth of the points on the mesh for the Fermi surface, λ comes out within 1%, and the transition within 0.1 K. The density of states on the mesh for the Fermi surface is 4% below the converged one, so λ is probably about as much too low. The figure that is given for the states at the Fermi level is the converged one, and not the mesh's. The phonons' own mesh wasn't refined. The phonons were calculated directly at none of the wavevectors that would double the primitive cell, so an instability there could be missed."]}, "run_times": {"this_property": ["Our DFT code, r²SCAN single point, 2 runs (16 atoms): 21 s (3×3×3 k-mesh) and 39 s (245 k-points) on 4 vCPUs (Intel Xeon).", "Our DFT code, r²SCAN relaxation (16 atoms, 5×5×5 k-mesh, 2 steps): 14 s on 16 vCPUs (Intel Xeon).", "Our DFT code, r²SCAN DFPT electron–phonon coupling with its ground state, Boltzmann resistivity and Eliashberg equations (16 atoms, 243 k-points, 9-point q-mesh, 4,608-point fine k- and q-mesh): 3.1 h on 60 vCPUs (Intel Xeon).", "Together these used 188 vCPU-hours."]}}